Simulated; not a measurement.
{"formula": "YbPdH3", "space_group": "Pm-3m", "property": "phonon spectrum", "method": {"name": "harmonic phonons by finite displacements in r²SCAN", "program": "The DFT code for the forces and phonopy 4.13 for the interpolation, with our own scripts for the force constants and sums", "known_error": "In our tests on crystals that r²SCAN makes metals without moments, the entropy at 298 K was typically 2% from the measured one and at worst 13% too low (13 crystals), the highest optical frequency at Γ, without any longitudinal shift, typically 4% and at worst 14% (14), and the zone's boundary wasn't tested."}, "notes": ["The force constants are from frozen waves at 6 distinct wavevectors, on a superlattice that is at least 12 Å across.", "The electrons are smeared by 0.15 eV, which weakens any anomaly that comes from the Fermi surface.", "The sums over the modes are given whether or not the crystal survives to each temperature, and leave out anharmonicity, thermal expansion and the electrons' part.", "The k-points can move a metal's low modes far: in our tests a denser mesh raised one by half in one metal, and made a large imaginary one real in another.", "An instability that the Fermi surface causes between the calculated wavevectors could be missed, as could a weak one to a uniform strain.", "The Debye temperature is that of a Debye spectrum with the same mean frequency, and can lie far from the usual one, which rests on the sound waves.", "The dispersion's lines are in the reciprocal axes of the conventional cell, and run from Γ up to the wave that doubles the primitive cell. A point with * is interpolated, which is least sure for the lowest branches, and can make a real mode imaginary.", "The values leave out spin–orbit coupling.", "The remaining notes are on the crystal's structure and ground state.", "r²SCAN binds trivalent Yb too weakly, by about 0.6 eV for each Yb atom beyond its usual error, and divalent YbCl₂ by 0.4, in our tests against measurement. It also puts Yb's filled 4f levels too high, which narrows the gap of a compound of divalent Yb or closes it."], "caution": "The crystal's structure or ground state is in some doubt; see the notes after the results.", "values": {"has_imaginary_modes": false, "highest_frequency_cm-1": 1378, "optical_frequencies_at_gamma_cm-1": [100, 100, 100, 666, 666, 666, 678, 678, 678, 1216, 1216, 1216], "frequencies_at_zone_boundary_cm-1": {"M": [62, 81, 82, 82, 153, 153, 353, 609, 609, 686, 686, 764, 1013, 1227, 1272], "X": [68, 68, 79, 79, 104, 155, 580, 580, 672, 673, 673, 701, 1119, 1210, 1210], "R": [89, 89, 89, 140, 140, 140, 303, 303, 303, 748, 748, 748, 971, 971, 1378]}, "dispersion_cm-1": {"(ζ, 0, 0)": {"ζ = 0": [0, 0, 0, 100, 100, 100, 666, 666, 666, 678, 678, 678, 1216, 1216, 1216], "ζ = 1/8*": [23, 23, 47, 98, 98, 109, 655, 655, 667, 674, 674, 678, 1215, 1215, 1221], "ζ = 1/4*": [43, 43, 81, 93, 93, 128, 620, 620, 670, 674, 674, 680, 1208, 1212, 1212], "ζ = 3/8*": [59, 59, 85, 85, 99, 147, 591, 591, 672, 673, 673, 691, 1155, 1210, 1210], "ζ = 1/2": [68, 68, 79, 79, 104, 155, 580, 580, 672, 673, 673, 701, 1119, 1210, 1210]}, "(ζ, ζ, 0)": {"ζ = 0": [0, 0, 0, 100, 100, 100, 666, 666, 666, 678, 678, 678, 1216, 1216, 1216], "ζ = 1/8*": [31, 35, 62, 97, 105, 109, 638, 654, 660, 671, 672, 678, 1208, 1214, 1233], "ζ = 1/4": [55, 61, 87, 89, 124, 129, 545, 624, 628, 671, 682, 697, 1161, 1215, 1262], "ζ = 3/8*": [63, 77, 81, 87, 146, 146, 421, 608, 611, 678, 685, 742, 1070, 1223, 1272], "ζ = 1/2": [62, 81, 82, 82, 153, 153, 353, 609, 609, 686, 686, 764, 1013, 1227, 1272]}, "(ζ, ζ, ζ)": {"ζ = 0": [0, 0, 0, 100, 100, 100, 666, 666, 666, 678, 678, 678, 1216, 1216, 1216], "ζ = 1/8*": [41, 41, 71, 103, 107, 107, 633, 643, 643, 673, 673, 678, 1208, 1208, 1245], "ζ = 1/4*": [70, 70, 82, 122, 122, 126, 532, 546, 546, 697, 697, 702, 1164, 1164, 1312], "ζ = 3/8*": [82, 85, 85, 134, 134, 139, 388, 401, 401, 732, 732, 735, 1052, 1052, 1363], "ζ = 1/2": [89, 89, 89, 140, 140, 140, 303, 303, 303, 748, 748, 748, 971, 971, 1378]}}, "density_of_states": {"bin_width_cm-1": 100, "percent_of_modes": [24, 16, 0, 2, 4, 8, 18, 8, 0, 0, 3, 5, 9, 2]}, "mean_frequency_cm-1": 526, "mean_frequency_by_element_cm-1": {"Yb": 80, "Pd": 118, "H": 811}, "debye_temperature_of_the_mean_frequency_K": 1010, "widest_gap_cm-1": 207, "branch_groups": [{"branches": 6, "range_cm-1": [0, 155], "kinetic_energy_percent": {"Yb": 50, "Pd": 50}}, {"branches": 6, "range_cm-1": [303, 764], "kinetic_energy_percent": {"H": 100}}, {"branches": 3, "range_cm-1": [971, 1378], "kinetic_energy_percent": {"H": 100}}], "zero_point_energy_meV_per_atom": 97.9, "vibrational_free_energy_meV_per_atom": {"50 K": 97, "100 K": 94, "200 K": 82, "298 K": 64, "600 K": -21, "1000 K": -184}, "vibrational_entropy_J_per_K_mol_atoms": {"50 K": 3.1, "100 K": 8.0, "200 K": 15.1, "298 K": 20.5, "600 K": 33.3, "1000 K": 44.6}, "isochoric_heat_capacity_J_per_K_mol_atoms": {"50 K": 5.5, "100 K": 8.6, "200 K": 12.1, "298 K": 15.3, "600 K": 20.9, "1000 K": 23.2}, "isochoric_specific_heat_at_298_K_J_per_g_K": 0.271, "mean_on_site_force_constant_N_per_m": {"Yb": 70, "Pd": 109, "H": 44}, "rms_displacement_along_one_axis_at_298_K_Å": {"Yb": 0.092, "Pd": 0.086, "H": 0.169}, "rms_displacement_along_one_axis_at_0_K_Å": {"Yb": 0.036, "Pd": 0.039, "H": 0.154}}, "structure": {"cell": {"a": 3.692}, "sites": [["Yb", "1a", 0, 0, 0], ["Pd", "1b", 0.5, 0.5, 0.5], ["H", "3c", 0, 0.5, 0.5]], "relaxed_in": "r²SCAN", "starting_structure": "a calculated one from the Materials Project"}, "ground_state": {"method": "r²SCAN", "program": "dft", "energy_above_hull_meV_per_atom": 12, "magnetic_order": "none"}, "notes_on_the_results": {"notes": ["The zone's boundary is listed only where a wave doubles the cell. The softest mode there has 100% of its kinetic energy on Yb. Yb moves furthest.", "The remaining notes are on the crystal's structure and ground state.", "Spin–orbit coupling takes the ground state's density of states at the Fermi level from 0.26 to 1.61 per eV per atom. So large a change may come from a sharp peak, and is then unreliable."]}, "run_times": {"this_property": ["r²SCAN single point (5 atoms, 2,048 k-points): 13 s on 4 vCPUs (Intel Xeon).", "r²SCAN single point, 15 runs: from 10 s (5 atoms, 2,048 k-points) to 84 s (20 atoms, 512 k-points) on 16 vCPUs, summing to 10 min.", "phonopy, phonon spectrum and thermal properties from given force constants (5 atoms): 2 s on 4 vCPUs (AMD EPYC).", "phonopy, phonon density of states from given force constants (5 atoms): 2 s on 4 vCPUs (AMD EPYC).", "phonopy, phonon dispersion from given force constants (5 atoms): 2 s on 4 vCPUs (AMD EPYC).", "Together these used 2.8 vCPU-hours."]}}